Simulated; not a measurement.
{"subject": "Diffusion of one W adatom on Ir(100)", "series": ["Adatoms on Ir(100), in which the adatom changes", "W adatoms on metals' fcc (100) faces, in which the substrate's metal changes"], "substrate": "The cell has Ir₈₀ and one adatom, in 10.84 × 10.84 Å at 90°, and is 23.2 Å high. It was cut from the fcc crystal (a = 3.834 Å in r²SCAN+rVV10), with close-packed rows along x, and its lowest 32 atoms are held. The clean slab was relaxed in each semilocal method, also from one random shake, which found nothing lower by over 0.02 eV. No other reconstruction was tried, whatever the real face does.", "method": {"r²SCAN+rVV10": "Plane-wave PAW in the DFT code, with a cutoff of 570 eV (the middle of a smooth one), 3 × 3 k-points centred on Γ, Gaussian smearing of 0.15 eV extrapolated to zero, and a dipole correction. Sites and saddles were run without spin, unless a test of each found a lower magnetic state. Each site and saddle is converged to 0.03 eV/Å on DFT's own forces, and each saddle's DFT curvature along its path is negative or nearly zero, unless a doubt says otherwise. Forces had an SCF tolerance of 1e-6 eV an atom, which is looser than the default. Each energy had the default, and the program's search for lower electronic states.", "PBEsol": "Converged in the same way at its own lattice constant (-0.1%), with a cutoff of 420 eV. Its points began at r²SCAN+rVV10's, and it had no search of its own for other sites or paths.", "RPBE": "Converged in the same way at its own lattice constant (+1.4%), with a cutoff of 420 eV. Its points began at r²SCAN+rVV10's, and it had no search of its own for other sites or paths.", "search": "The learned potential PET-MAD-S v1.6.0 and then PET-OMAD-S v1.0.0, corrected to this case's 23 r²SCAN+rVV10 points, proposed the structures. From 5 unlike places it found 1 site and traced 1 path between sites, and 2 exchanges with one surface atom, of which DFT followed the lowest if it came within about 0.6 eV of the hops. Every energy here is DFT's, but which sites a saddle joins, and the stability of each point in other directions, rest on that corrected potential.", "left_out": "The energies have no zero-point or thermal part, and no spin–orbit coupling. The cell is neutral, and the surface has no defects but those named."}, "known_errors": ["Against 87 measured barriers on flat faces, mostly of metals, r²SCAN+rVV10's median error is 26% (0.08 eV), more often too high than too low, which misses our mark of 20%. Between cases that share an adatom or a substrate and differ by over 0.1 eV, it has the right order in 169 of 186 pairs, with a mean error of 47% of the mean difference. The measurements have errors too, and those of different laboratories sometimes differ severalfold. On the 67 that all three have, the median errors are 25% in r²SCAN+rVV10, 26% in PBEsol and 19% in RPBE.", "Against 26 measured adsorption energies of metal atoms, nearly all on metals, r²SCAN+rVV10's median error is 26% (0.53 eV; always guessing the measured median gives 15%), and it binds too strongly in 21. That misses our mark of 10%.", "A harder search from other starts, begun on another potential, was made for 24 random cases of this sort. It changed none of 31 barriers by over 0.03 eV, and 2 more had a value in only one of the searches. Rearranged structures are only met by chance, and it met one over 0.1 eV below the usual search's lowest in 1 of those cases. In one its lowest site was 1.6 eV (20%) higher.", "In 15 random cases on flat metals, two more layers with a finer k-mesh and more vacuum changed barriers by a mean of 0.01 eV (2% of their mean size) and at most 0.03 eV, and adsorption energies by a mean of 0.04 eV (1% or less of their mean size) and at most 0.14 eV. In 1 case the larger cell gave no barrier. In one more the two cells' lowest sites were unlike structures, 2.8 eV apart.", "In 11 random cases on flat metals, a wider cell changed barriers by a mean of 0.01 eV (3% of their mean size) and at most 0.07 eV, and adsorption energies by a mean of 0.04 eV (1% of their mean size) and at most 0.11 eV. In one more the two cells' lowest sites were unlike structures, 1.1 eV apart."], "meanings": "An adsorption energy is from the clean slab and the free atom, and is negative where the atom binds. A barrier for hopping is the highest saddle on the lowest route that was found from the adatom's lowest site to a copy of it, less that site's energy. A structure counts as rearranged, and not as a site, if an atom of the slab has left its place, or if the adatom lies over 2 Å below where it would touch the slab from above (by covalent radii). In an exchange the adatom takes a surface atom's place, and that atom becomes the adatom. Its barrier also counts from the lowest site.", "energies_eV": {"barrier for hopping, in the easiest direction": {"r²SCAN+rVV10": 1.739, "PBEsol": 1.69, "RPBE": 1.58}, "barrier for exchange with a surface atom": {"r²SCAN+rVV10": 0.973, "PBEsol": 1.1, "RPBE": 0.847}, "adsorption energy": {"r²SCAN+rVV10": -7.961, "PBEsol": -8.659, "RPBE": -7.244}}, "agreement_between_methods": ["The barrier for hopping spans 0.159 eV among these 3 methods, or 10% of their mean size.", "The adsorption energy spans 1.415 eV among these 3 methods, or 18% of their mean size.", "Of the easiest hop and exchange, exchange is lower in r²SCAN+rVV10, PBEsol and RPBE.", "They agree on the sign of each energy that more than one of them gives."], "rates_per_second": {"about": "At 25, 100, 250 and 400 °C, for crossing one copy of that saddle from the site that its barrier counts from, by transition-state theory with no tunnelling or recrossing. Every method takes r²SCAN+rVV10's prefactors, which treat the adatom alone, on a held slab, as a quantum harmonic oscillator. The prefactors haven't been checked against measurements, and an error of 0.1 eV in a barrier changes a rate 49-fold at 25 °C and 5.6-fold at 400 °C.", "hopping, in the easiest direction": {"prefactor": "2.3e12, 2.3e12, 2.3e12, 2.3e12 (from vibrations of 3.5, 3.5 and 5.6 THz at the site, and 4.6 and 6.3 THz across the saddle)", "r²SCAN+rVV10": "9.3e-18, 7.5e-12, 4.1e-5, 2.2e-1", "PBEsol": "6.3e-17, 3.5e-11, 1.2e-4, 5.2e-1", "RPBE": "4.5e-15, 1.1e-9, 1.4e-3, 3.4e0", "fastest_over_slowest": "4.9e2, 1.4e2, 34, 16"}, "exchange with a surface atom": {"prefactor": "2.3e12, 2.3e12, 2.3e12, 2.3e12 (assumed to be that for hopping in the easiest direction, so these rates may be tenfold off or more)", "r²SCAN+rVV10": "8.3e-5, 1.7e-1, 9.8e2, 1.2e5", "PBEsol": "5.9e-7, 3.2e-3, 5.9e1, 1.4e4", "RPBE": "1.1e-2, 8.4e0, 1.6e4, 1.1e6", "fastest_over_slowest": "1.9e4, 2.6e3, 2.7e2, 78"}}, "routes_in_r²SCAN+rVV10": {"barrier for hopping, in the easiest direction": "Routes of this height span the whole plane. On the corrected potential one of them has 1 move, of 2.7 Å, and advances by (0.0, -2.7) Å.", "barrier for exchange with a surface atom": "On the corrected potential the Ir atom that is pushed out ends 3.7 Å from where the adatom was."}, "sites_and_saddles_in_r²SCAN+rVV10": {"lowest site": {"place": "a fourfold hollow", "nearest_neighbours_A": "4 Ir at 2.44", "height_over_the_clean_slab's_outermost_atom_A": 1.58, "most_displaced_atom_of_the_slab": "Ir, by 0.13 Å", "adatom's_Bader_charge_e": 0.92, "adatom's_Hirshfeld_moment_muB": 0.0, "change_in_the_work_function_eV": -0.81, "atoms_around_the_adatom_A": "W 0.00 0.00 0.00; Ir -1.38 1.39 -1.46; Ir -1.38 -1.39 -1.46; Ir 1.39 1.38 -1.46; Ir 1.39 -1.39 -1.46; Ir 0.01 0.00 -3.38"}, "saddle of the hop": {"energy_over_the_lowest_site_eV": 1.739, "place": "a bridge", "nearest_neighbours_A": "2 Ir at 2.26", "height_over_the_clean_slab's_outermost_atom_A": 1.76, "most_displaced_atom_of_the_slab": "Ir, by 0.17 Å", "adatom's_Bader_charge_e": 0.78, "adatom's_Hirshfeld_moment_muB": 0.0, "change_in_the_work_function_eV": -0.8, "adatom's_rough_share_of_the_motion_along_the_path": 0.95, "atoms_around_the_adatom_A": "W 0.00 0.00 0.00; Ir 1.50 0.00 -1.69; Ir -1.50 0.00 -1.69; Ir -1.37 -2.71 -1.73; Ir -1.37 2.71 -1.73; Ir 1.37 2.71 -1.73; Ir 1.37 -2.71 -1.73; Ir 0.00 -1.35 -3.55; Ir 0.00 1.35 -3.55"}, "saddle of the exchange": {"energy_over_the_lowest_site_eV": 0.973, "nearest_neighbours_A": "1 Ir at 2.37, 2 Ir at 2.38, 1 Ir at 2.77", "height_over_the_clean_slab's_outermost_atom_A": 1.47, "most_displaced_atom_of_the_slab": "Ir, by 1.37 Å, with its neighbours 1 W at 2.37, 2 Ir at 2.45 Å", "adatom's_Bader_charge_e": 0.99, "adatom's_Hirshfeld_moment_muB": 0.0, "change_in_the_work_function_eV": -0.49, "adatom's_rough_share_of_the_motion_along_the_path": 0.17, "atoms_around_the_adatom_A": "W 0.00 0.00 0.00; Ir -1.65 -1.65 -0.40; Ir 1.60 -1.06 -1.41; Ir -1.06 1.60 -1.41; Ir 1.68 1.68 -1.43; Ir 0.31 0.31 -3.29; Ir -2.40 0.31 -3.28; Ir 0.31 -2.40 -3.28; Ir -3.77 -1.03 -1.45; Ir -1.03 -3.77 -1.45"}, "end of the exchange": {"nearest_neighbours_A": "1 Ir at 2.40, 2 Ir at 2.66, 2 Ir at 2.68, 1 Ir at 2.69, 1 Ir at 2.70, 2 Ir at 2.79", "height_over_the_clean_slab's_outermost_atom_A": 0.12, "most_displaced_atom_of_the_slab": "Ir, by 2.45 Å, with its neighbours 1 W at 2.40, 2 Ir at 2.57, 1 Ir at 2.66 Å", "place": "in the place of the atom that it pushed out", "adatom's_Bader_charge_e": 1.3, "adatom's_Hirshfeld_moment_muB": 0.0, "change_in_the_work_function_eV": -0.41, "atoms_around_the_adatom_A": "W 0.00 0.00 0.00; Ir -1.27 -1.27 1.60; Ir -0.01 2.66 -0.11; Ir 2.66 -0.01 -0.11; Ir -1.36 1.32 -1.89; Ir 1.32 -1.36 -1.89; Ir -1.35 -1.35 -1.89; Ir 1.34 1.34 -1.93; Ir -2.79 -0.02 -0.06; Ir -0.02 -2.79 -0.06; Ir 2.69 2.68 -0.11; Ir -2.74 2.68 -0.11; Ir 2.69 -2.74 -0.11; Ir -0.02 -0.03 -3.86; Ir -2.73 -2.73 -0.08"}}, "clean_surface": {"work_function_eV": {"r²SCAN+rVV10": 5.73, "PBEsol": 5.68, "RPBE": 5.4}, "top_layer's_d_band_centre_from_the_Fermi_level_eV": {"r²SCAN+rVV10": {"Ir": -2.19}}}, "free_atom": {"moment_muB": {"r²SCAN+rVV10": 6.0, "PBEsol": 6.0, "RPBE": 6.0}, "note": "Each is that method's lowest state, while the real atom has 4 unpaired electrons (by ASE's table)."}, "run_times": ["r²SCAN+rVV10 relaxation of a bulk metal in the DFT code (1 atoms): 12 s on 8 vCPUs (AMD EPYC).", "r²SCAN+rVV10 relaxation of a clean slab (80 atoms): 676 s on 16 vCPUs (AMD EPYC).", "search for sites and paths on the learned potential PET-MAD-S v1.6.0 (81 atoms): 164 s on 8 vCPUs (Intel Xeon).", "r²SCAN+rVV10 single points that steer the search in the DFT code, 3 runs (81 atoms): 193 to 1,070 s each on 16 vCPUs (AMD EPYC 9755, Intel Xeon 6975P-C).", "search for sites and paths on the learned potential PET-OMAD-S v1.0.0, corrected to the DFT points so far, 3 runs (81 atoms): 137 to 179 s each on 8 vCPUs (AMD EPYC).", "r²SCAN+rVV10 points that settle a minimum, and its search for lower states, in the DFT code, 2 runs (81 atoms): 1,634 to 3,009 s each on 16 vCPUs (AMD EPYC, AMD EPYC 9755).", "r²SCAN+rVV10 points that settle a saddle, and its search for lower states, in the DFT code, 2 runs (81 atoms): 1,795 to 3,273 s each on 16 vCPUs (AMD EPYC, Intel Xeon).", "r²SCAN+rVV10 single point of a clean slab, with the search for lower states, in the DFT code (80 atoms): 773 s on 16 vCPUs (AMD EPYC).", "r²SCAN+rVV10 states of a free atom in the DFT code (1 atoms): 43 s on 8 vCPUs (AMD EPYC).", "r²SCAN+rVV10 single points for the adatom's vibrations in the DFT code, 2 runs (81 atoms): 611 to 811 s each on 16 vCPUs (Intel Xeon).", "PBEsol relaxation of a bulk metal in the DFT code (1 atoms): 8 s on 8 vCPUs (AMD EPYC).", "PBEsol relaxation of a clean slab, 2 runs (80 atoms): 42 to 250 s each on 16 vCPUs (AMD EPYC).", "PBEsol single point of a clean slab, with the search for lower states, in the DFT code (80 atoms): 277 s on 16 vCPUs (AMD EPYC).", "PBEsol states of a free atom in the DFT code (1 atoms): 13 s on 8 vCPUs (AMD EPYC).", "PBEsol points that settle a minimum, and its search for lower states, in the DFT code (81 atoms): 2,627 s on 16 vCPUs (Intel Xeon).", "PBEsol points that settle a saddle, and its search for lower states, in the DFT code, 2 runs (81 atoms): 776 to 795 s each on 16 vCPUs (Intel Xeon).", "RPBE relaxation of a bulk metal in the DFT code (1 atoms): 9 s on 8 vCPUs (AMD EPYC).", "RPBE relaxation of a clean slab, 2 runs (80 atoms): 30 to 284 s each on 16 vCPUs (AMD EPYC).", "RPBE single point of a clean slab, with the search for lower states, in the DFT code (80 atoms): 300 s on 16 vCPUs (AMD EPYC).", "RPBE states of a free atom in the DFT code (1 atoms): 13 s on 8 vCPUs (AMD EPYC).", "RPBE points that settle a minimum, and its search for lower states, in the DFT code (81 atoms): 1,319 s on 16 vCPUs (AMD EPYC 9755).", "RPBE points that settle a saddle, and its search for lower states, in the DFT code, 2 runs (81 atoms): 636 to 751 s each on 16 vCPUs (AMD EPYC 9755, Intel Xeon 6975P-C)."]}